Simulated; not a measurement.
{"formula": "NaNbS2", "space_group": "P6_3/mmc", "property": "surface energy and band edges", "of": {"face": "(0 0 0 1)", "termination": "half a plane of Na, with S at 1.98 Å beneath it as cut"}, "method": {"name": "r²SCAN on a slab, with HSE06 for the band edges that are marked so", "program": "dft", "known_error": "In our tests on ten faces, ionisation energies were on average 0.4 eV off in HSE06 and 0.8 in r²SCAN, and up to 1.1 and 1.7 too low (MgO), and seven faces' affinities 0.3 and 0.4 eV off on average, and up to 0.9 and 1.2; the surface energy is untested."}, "notes": ["The band edges are the crystal's own, and leave out the face's states in the gap.", "The cut leaves half of one plane on each side, and a face that ends in a whole plane can have very different values.", "The cut breaks 29.7 Na–S (2.80 Å) bonds per nm², for the two new faces together.", "The slab is bare and stoichiometric. A learned potential (PET-OMat) chose its cut and starting positions, from which r²SCAN relaxed it, with its middle held. A reconstruction may have been missed."], "caution": "Some of these results are doubtful; see the notes after them.", "values": {"surface_energy_J_per_m2": 0.78, "ionisation_energy_eV": 1.77, "electron_affinity_eV": 0.98, "ionisation_energy_hse06_eV": 1.72, "electron_affinity_hse06_eV": 0.6, "gap_at_face_eV": 0.01, "empty_surface_states_below_conduction_bottom_eV": 0.78, "tensile_surface_stress_averaged_over_directions_N_per_m": 0.3, "outer_atoms_move_out_from_slab_middle_A": {"Na": -0.21}}, "structure": {"cell": {"a": 3.416, "c": 14.148}, "sites": [["Na", "2a", 0, 0, 0], ["Nb", "2b", 0, 0, 0.25], ["S", "4f", "1/3", "2/3", 0.1402]], "relaxed_in": "r²SCAN", "starting_structure": "a measured one from the Crystallography Open Database", "slab": {"atoms": 32, "thickness_A": 28.3, "surface_cell": {"a": 3.42, "b": 5.92, "gamma": 90.0}}}, "ground_state": {"method": "r²SCAN", "program": "dft", "energy_above_hull_meV_per_atom": 0, "magnetic_order": "none"}, "notes_on_the_results": {"notes": ["Those differ slightly, which adds to the error of any difference between the runs, and can by itself fail a check.", "The ionisation energy lies outside the usual range, so it may be wrong.", "The remaining notes are on the crystal's structure and ground state.", "At its size, the gap in r²SCAN is typically 20 to 40% too narrow, by our tests, and can be under half the real one."]}, "run_times": {"this_property": ["The learned potential PET-OMat, first guess at the structure, which DFT may not use (8 atoms): 11 s on 4 vCPUs (AMD EPYC).", "The learned potential PET-OMat, screening and relaxations of candidate slabs, 3 runs (at most 128 atoms): from 53 s (1 face) to 7.5 min (14 faces) on 16 vCPUs (AMD EPYC), summing to 9.3 min.", "r²SCAN relaxation in a fixed cell, 14 runs (cell with vacuum): from 7 s (16 atoms, 28 k-points, 4 steps) to 69 s (64 atoms, 22 k-points, 4 steps) on 16 vCPUs (AMD EPYC), summing to 8.2 min.", "r²SCAN single point, 6 runs: from 11 s (16 atoms, 15 k-points, cell with vacuum) to 54 s (8 atoms, 1,408 k-points) on 4 vCPUs (AMD EPYC), summing to 2.9 min.", "r²SCAN single point, 11 runs: from 15 s (40 atoms, 12 k-points, cell with vacuum) to 81 s (64 atoms, 48 k-points, cell with vacuum) on 16 vCPUs (AMD EPYC), summing to 8.5 min.", "r²SCAN single point (32 atoms, 45 k-points, cell with vacuum): 29 s on 16 vCPUs (AMD EPYC).", "r²SCAN single point with band energies (32 atoms, 45 k-points, bands at 37 k-points, cell with vacuum): 51 s on 16 vCPUs (AMD EPYC).", "HSE06 single point with band energies (8 atoms, 128 k-points, bands at 4 k-points): 16 s on 16 vCPUs (AMD EPYC).", "HSE06 single point (8 atoms, 128 k-points): 17 s on 16 vCPUs (AMD EPYC).", "r²SCAN single point with band energies, 2 runs (8 atoms, bands at 1 k-point): 7 s (128 k-points) and 7 s (162 k-points) on 4 vCPUs (AMD EPYC).", "HSE06 single point, 5 runs (cell with vacuum): from 23 s (16 atoms, 15 k-points) to 3.3 min (40 atoms, 12 k-points) on 16 vCPUs (AMD EPYC), summing to 9.9 min.", "Together these used 10 vCPU-hours.", "These runs were for 5 cuts of its faces together."]}}